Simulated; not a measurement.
{"formula": "LaPdF7", "space_group": "P2_1/c", "property": "refractive index and optical absorption", "method": {"name": "r²SCAN by independent particles, moved to HSE06's gap, without excitons, local fields, phonons or spin–orbit coupling", "program": "dft", "known_error": "In our tests on 54 crystals with direct gaps over 1.2 eV, it missed the refractive index measured below the gap by 3% on average, while Abbe numbers were about a quarter too high, and absorption near the edge was often only half the measured."}, "notes": ["r²SCAN misplaces the f levels of La, so the transitions from or to them are unreliable.", "If this gap lies between the filled and the empty d levels of Pd, excitations within that shell can absorb light far below it.", "The onsets share the error of HSE06's gap. We have no test on such crystals, and in our tests on nine compounds of Pd, Pt or Ir without moments, none an oxide, fluoride or chloride, HSE06 missed the measured gap by 0.3 eV on average, either way.", "The remaining notes are on the crystal's structure and ground state.", "In our tests on compounds of Rh, Ir, Pd, Pt or Au with oxygen or a halogen, the gap in r²SCAN was typically 30 to 50% narrower than HSE06's, which may itself be too wide."], "caution": "Some of these results are doubtful; see the notes after them.", "structure": {"cell": {"a": 9.208, "b": 5.572, "c": 12.336, "beta": 118.45}, "sites": [["La", "4e", 0.1903, 0.2375, 0.2635], ["Pd", "4e", 0.2736, 0.7439, 0.0421], ["F", "4e", 0.0379, 0.7432, 0.9531], ["F", "4e", 0.0379, 0.6121, 0.7291], ["F", "4e", 0.2619, 0.5674, 0.1707], ["F", "4e", 0.2796, 0.05, 0.4641], ["F", "4e", 0.2725, 0.0341, 0.1241], ["F", "4e", 0.2894, 0.5764, 0.4162], ["F", "4e", 0.4906, 0.2353, 0.3652]], "relaxed_in": "r²SCAN", "starting_structure": "a guess, made by putting other elements into another crystal's structure, and relaxing or resizing it with learned potentials"}, "values": {"refractive_index_at_long_wavelengths": 1.67, "electronic_permittivity": 2.78, "refractive_index_at_589_nm": 1.7, "refractive_index_at_589_nm_by_polarisation": {"along b": 1.69, "nearly perpendicular to the ab plane": 1.69, "at 10° from a": 1.71}, "birefringence_at_long_wavelengths": 0.021, "birefringence_at_589_nm": 0.023, "abbe_number": 31, "onset_of_direct_absorption_at_1_per_μm_eV": 4.44, "onset_above_band_gap_eV": 0.12, "onset_of_direct_absorption_at_10_per_μm_eV": 4.75, "direct_absorption_at_589_nm_per_μm": 0, "efficiency_of_an_ideal_solar_cell_0.5_μm_thick_by_direct_absorption_percent": 0.0}, "ground_state": {"method": "r²SCAN", "program": "dft", "energy_above_hull_meV_per_atom": 0, "magnetic_order": "none"}, "notes_on_the_results": {"notes": ["Every transition is moved up by 1.76 eV, which makes the least direct gap 4.34 eV, as in HSE06. That is also its band gap, to within 0.02 eV.", "The transition across r²SCAN's least direct gap, at Γ, is forbidden or nearly so: its Kane energy 2|p|²/m is under 0.01 eV. The first transition at that point whose mean Kane energy is 1 eV or more lies 2.06 eV higher.", "The polarisations' onsets lie close together: their spread, from where one reaches 1 per μm to where all do, is 0.03 eV.", "Up to 11 eV, the mean ε₂, smoothed by 0.1 eV, has peaks of 0.58 at 4.7 eV, 3.7 at 6.3 eV, 10 at 7.9 eV and 0.62 at 9.6 eV.", "Spin–orbit coupling, which is left out, narrows the band gap by 0.05 eV, and may move the onsets by as much."]}, "run_times": {"this_property": ["HSE06 single point with band energies (36 atoms, 24 k-points, bands at 7 k-points): 53 s on 32 vCPUs (AMD EPYC).", "r²SCAN single point with independent-particle optics (36 atoms, 36 k-points, 18-point k-mesh for the optics, 339 bands, k·p interpolation between the k-points): 42 s on 16 vCPUs (AMD EPYC).", "r²SCAN single point with independent-particle optics (36 atoms, 36 k-points, 1 k-point for the optics, 127 empty bands): 32 s on 16 vCPUs (Intel Xeon).", "Together these used 48 vCPU-minutes."]}}